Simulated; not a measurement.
{"formula": "KPtSn3", "space_group": "I4mm", "property": "relaxed structure and formation energy", "method": {"name": "r²SCAN", "program": "our DFT code", "known_error": "On alloys and other crystals with few anions or none in our tests, it missed measured formation enthalpies by 0.05 eV per atom and volumes by 1.5% on average. Its competing phases and elements may have used any of our builds. Put on one zero, their energies agreed within 0.13 meV per atom in nine of ten, but about one magnetic run in fifty ended in another state."}, "notes": ["A learned potential took the relaxation's first steps, and DFT finished it. No distortion of lower symmetry was looked for, except any that an order of spins or orbitals brings, so the crystal may be unstable against one.", "The values with spin–orbit coupling rest on a further run, with no atom moved. All the others leave it out. In our tests on six compounds, our DFT code and VASP differed by 0.01 eV per atom on average in the coupling's effect on the formation energy.", "The hull is built from a list of measured and predicted phases of these elements, in the same method. Most of those were relaxed by a learned potential and then loosely by DFT, which in a few left the potential's cell as it was.", "In our tests the cohesive energies of 22 transition metals missed by 0.4 eV per atom on average, and a compound carries its elements' errors in proportion.", "The states at the Fermi level are averaged over about 0.1 eV.", "A label such as Sn1 counts that element's sites, in the structure's order.", "The formation energy is relative to bcc K, fcc Pt and grey Sn.", "Our list of phases has no other structure of this formula, so none was compared.", "r²SCAN puts grey tin, the reference for Sn, about 0.1 eV per atom too far below white tin, the metal (against the real difference in Mehl et al., arXiv:2010.07168). So a metal's formation energy can be about 0.1 eV too high for each Sn atom, as our fit to measured intermetallics also finds, with a wide scatter. That changes its energy above the hull only where elemental Sn is a competing phase."], "structure": {"cell": {"a": 4.882, "c": 11.265}, "sites": [["K", "2a", 0, 0, 0], ["Pt", "2a", 0, 0, 0.3548], ["Sn", "2a", 0, 0, 0.5877], ["Sn", "4b", 0, 0.5, 0.2542]], "relaxed_in": "r²SCAN", "before_relaxation": {"source": "a calculated one from the Alexandria database", "space_group": "I4mm", "cell": {"a": 4.933, "c": 11.335}, "sites": [["K", "2a", 0, 0, 0], ["Pt", "2a", 0, 0, 0.3562], ["Sn", "2a", 0, 0, 0.589], ["Sn", "4b", 0, 0.5, 0.2548]]}}, "values": {"formation_energy_eV_per_atom": -0.396, "energy_above_hull_meV_per_atom": 17, "cohesive_energy_eV_per_atom": 3.66, "band_gap_eV": 0.0, "states_at_fermi_level_per_eV_per_atom": 0.42, "unenhanced_sommerfeld_coefficient_mJ_per_K2_per_mol_of_atoms": 1.0, "density_g_per_cm3": 7.3, "volume_Å3_per_atom": 26.85, "magnetic_order": "none", "formation_energy_with_spin_orbit_eV_per_atom": -0.382, "band_gap_with_spin_orbit_eV": 0.0, "states_at_fermi_level_with_spin_orbit_per_eV_per_atom": 0.44, "dimensions_of_bonding": 3, "is_polar": true, "nearest_neighbours_Å": {"Pt–Sn": 2.62, "K–Sn": 3.59}, "neighbours": {"K": "12 Sn (4 at 3.59, 4 at 3.69 and 4 at 3.76 Å) and 4 Pt at 3.82 Å", "Pt": "5 Sn (1 at 2.62 and 4 at 2.69 Å) and 4 K at 3.82 Å", "Sn1": "1 Pt at 2.62 Å, 4 Sn at 3.08 Å and 4 K at 3.59 Å", "Sn2": "2 Pt at 2.69 Å (130° apart), 6 Sn (2 at 3.08 and 4 at 3.45 Å) and 4 K (2 at 3.69 and 2 at 3.76 Å) [distorted cuboctahedron]"}, "lowest_mixture_of_other_formulas": [{"formula": "PtSn2", "space_group": "Fm-3m", "share_of_atoms": 0.6, "formation_energy_eV_per_atom": -0.438, "structure_is_from": "the Materials Project"}, {"formula": "KSn", "space_group": "I4_1/acd", "share_of_atoms": 0.4, "formation_energy_eV_per_atom": -0.374, "structure_is_from": "the Materials Project"}], "energy_above_that_mixture_meV_per_atom": 17}, "notes_on_the_results": {"notes": ["The relaxed crystal is itself among the listed phases, one from Alexandria.", "No moments survive from a start with parallel spins."]}, "run_times": {"relaxation_and_ground_state": ["The learned potential PET-MAD, first guess at the structure, which DFT may not use (5 atoms): 13 s on 4 vCPUs (AMD EPYC).", "Our DFT code, r²SCAN single point, 4 runs (5 atoms): from 9 s (245 k-points, light settings) to 22 s (600 k-points) on 4 vCPUs (Intel Xeon), summing to 61 s.", "Our DFT code, r²SCAN relaxation, 2 runs (5 atoms): 22 s (288 k-points, 5 steps) and 33 s (600 k-points, 4 steps) on 4 vCPUs (Intel Xeon).", "Our DFT code, r²SCAN single point with band energies (5 atoms, 400 k-points, bands at 153 k-points): 21 s on 4 vCPUs (Intel Xeon).", "Our DFT code, r²SCAN single point with density of states (5 atoms, 147 k-points, 1,176-point k-mesh for the density of states): 20 s on 4 vCPUs (Intel Xeon).", "Our DFT code, r²SCAN+SOC single point with density of states (5 atoms, 147 k-points, 1,176-point k-mesh for the density of states): 13 s on 16 vCPUs (Intel Xeon).", "Together these used 15 vCPU-minutes."]}}